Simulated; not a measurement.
{"material": "amorphous As₃₃S₃₉Se₂₈", "family": "infrared chalcogenide glasses", "design": {"base": "Se", "second": "As", "second_percent": 33, "third": "S", "third_percent": 39, "fourth": null, "fourth_percent": 0}, "nominal_atomic_percent": {"As": 33.0, "S": 39.0, "Se": 28.0}, "method": "One cell of this glass, which learned potentials quenched from the melt and DFT then relaxed. One cell's values scatter about the glass's. The melts were cooled under a load, which was chosen to bring six trial glasses near their measured densities. So fast a quench leaves more disorder than a real glass has, and the composition may really crystallise or unmix. VASP then calculated the cells in r²SCAN+rVV10 at one k-point, without spin. A cell counts as relaxed if no force is over 0.15 eV/Å. A learned potential proposes how the ions follow a strain or a field, and directions in which it slides are pinned. That can leave one cell's modulus a fifth too high. The moduli are Voigt's averages, an upper bound. Neighbours are counted within 0.4 Å of the sum of their covalent radii but not across four-membered rings, and their means are over the atoms. The mean bond length averages each kind of bond's median. The formation energy is from the elements' crystals and molecules, whose runs had their own cutoff and k-meshes, with no correction. The electrons' responses are plain r²SCAN's. The spectrum is of independent electrons on a finer mesh, with the empty bands raised by HSE06's shift. Tauc's line is fitted where α is 100,000 to 400,000 per cm. The index is at 1550 nm, from that spectrum alone. The index leaves out the defects' absorption, below the Tauc gap or under 0.25 eV in r²SCAN. A nearly gapless cell's index can be a fifth from the others'.", "check_against_measurements": {"summary": "Against measurements on chalcogenide films and glasses, this method's mean error, and its root-mean-square error in a change, were: density 3% low and 4% (32 cases, and 1 with no value); Young's modulus 14% low and 20% (32 cases); index 7% high and 11% (18 cases); dielectric constant κ 4% high and 24% (8 cases, and 2 with no value); Tauc gap 22% low and 29% (27 cases). Over amorphous materials of all sorts, they were 1% high and 2% for 50 bond lengths, and 1% high and 13% for 53 coordination numbers. Between like materials the Tauc gap did no better than predicting no change. There were too few cases to judge dielectric constant κ. No formation energy or thermal conductivity was compared.", "properties": {"density": {"bar": "met", "least_change_taken_as_resolved": "10%"}, "Young's modulus": {"bar": "missed, with an error in a change of 20%, against a bar of 13% and 44% for predicting no change", "least_change_taken_as_resolved": "22%"}, "refractive index": {"bar": "missed, with an error in a change of 11%, against a bar of 3.5% and 22% for predicting no change", "least_change_taken_as_resolved": "13%"}, "mean bond length": {"bar": "missed, with an error in a change of 2.7% among films, against a bar of 2% and 22% for predicting no change", "least_change_taken_as_resolved": "4%"}, "mean coordination number": {"bar": "missed, with an error in a change of 13% (15% among films), against a bar of 10% and 69% for predicting no change", "least_change_taken_as_resolved": "17%"}}, "failed": {"Tauc gap, between like materials": "an error in a change of 29%, against a bar of 9% and 24% for predicting no change"}}, "atoms_in_the_cell": {"As": 32, "S": 38, "Se": 27}, "density_g_per_cm3": 3.554, "youngs_modulus_gpa": 13.93, "mean_coordination": 2.351, "mean_bond_length_angstrom": 2.318, "formation_energy_ev_per_atom": -0.033, "bulk_modulus_gpa": 12.742, "shear_modulus_gpa": 5.285, "failures": [], "structure_from_the_learned_potential": {"cubic_cell_side_angstrom": 13.919, "positions_angstrom": {"As": [[10.06, 6.164, 8.119], [12.097, 11.427, 13.011], [3.947, 2.565, 12.165], [2.673, 11.49, 1.686], [8.442, 1.114, 3.041], [11.643, 1.051, 1.972], [7.361, 4.239, 7.07], [8.155, 7.219, 5.542], [5.393, 1.63, 9.345], [3.318, 13.361, 4.678], [2.396, 4.365, 0.997], [6.265, 9.16, 2.448], [11.671, 4.836, 4.287], [8.461, 0.167, 9.936], [9.037, 10.608, 3.639], [9.858, 3.242, 0.118], [12.27, 13.361, 5.175], [12.015, 8.31, 3.772], [1.913, 3.822, 7.996], [9.955, 1.3, 6.334], [2.022, 5.366, 5.218], [4.443, 8.696, 13.563], [5.863, 11.793, 9.891], [3.947, 6.873, 3.019], [2.164, 11.715, 7.629], [0.724, 7.946, 6.088], [1.152, 9.257, 13.003], [11.002, 6.618, 11.517], [5.242, 1.174, 2.559], [11.618, 6.069, 1.357], [12.488, 1.982, 12.296], [9.408, 9.904, 12.181]], "S": [[12.996, 0.673, 0.177], [1.29, 4.69, 12.97], [6.394, 8.609, 5.404], [12.857, 13.349, 2.977], [8.023, 7.085, 7.844], [10.021, 5.276, 2.744], [10.959, 9.637, 13.857], [13.309, 5.217, 2.795], [7.484, 2.252, 9.758], [9.987, 13.182, 5.239], [13.279, 6.084, 9.118], [3.195, 3.638, 4.156], [2.341, 6.552, 1.431], [9.648, 4.276, 6.873], [3.684, 9.028, 2.976], [4.052, 12.383, 6.562], [1.892, 11.836, 3.806], [11.77, 4.396, 13.737], [12.083, 1.673, 5.562], [5.102, 2.104, 7.078], [10.212, 1.951, 12.201], [0.237, 8.966, 4.172], [8.708, 8.681, 2.66], [2.786, 8.965, 6.131], [13.642, 0.747, 9.251], [1.659, 2.792, 12.313], [8.335, 4.806, 13.23], [6.977, 2.109, 6.279], [5.591, 8.426, 9.971], [0.629, 4.662, 9.759], [11.715, 6.82, 5.434], [10.42, 11.812, 11.496], [12.946, 0.095, 11.052], [6.75, 13.588, 3.392], [0.554, 7.822, 9.249], [7.083, 9.804, 9.742], [3.139, 10.144, 12.344], [0.431, 4.204, 6.306]], "Se": [[2.533, 12.549, 9.872], [4.723, 0.076, 0.457], [7.26, 12.924, 8.231], [3.338, 5.596, 7.215], [10.546, 0.673, 8.527], [7.452, 10.518, 5.58], [9.815, 4.998, 10.207], [1.624, 2.192, 3.665], [4.582, 4.195, 13.81], [4.465, 3.768, 10.113], [13.634, 10.374, 11.442], [6.129, 10.266, 0.234], [1.948, 0.828, 9.445], [6.829, 5.286, 4.959], [1.617, 0.883, 5.612], [6.084, 6.844, 1.808], [9.314, 6.736, 13.404], [13.432, 9.146, 7.846], [6.667, 12.898, 11.758], [5.631, 7.356, 11.879], [7.003, 2.563, 1.693], [11.075, 10.174, 4.927], [10.436, 8.621, 10.351], [2.42, 13.691, 0.65], [3.085, 9.583, 8.222], [9.633, 13.765, 1.36], [0.544, 10.54, 1.087]]}}, "structure_relaxed_by_dft": {"cubic_cell_side_angstrom": 13.9, "positions_angstrom": {"As": [[10.4, 6.154, 8.16], [12.604, 11.618, 13.343], [3.605, 2.662, 11.933], [2.874, 11.344, 1.472], [8.331, 1.499, 3.127], [11.57, 1.256, 2.386], [7.562, 4.43, 7.077], [8.711, 7.367, 5.226], [5.718, 1.533, 9.603], [3.512, 13.14, 4.396], [1.805, 4.537, 0.515], [6.114, 8.883, 2.733], [11.304, 4.693, 4.133], [8.437, 13.543, 10.176], [8.969, 10.74, 3.468], [9.956, 3.444, 0.099], [12.113, 13.101, 5.438], [11.911, 8.286, 3.901], [2.51, 4.213, 7.842], [10.108, 0.942, 7.11], [2.044, 5.24, 4.826], [4.273, 8.435, 13.21], [5.542, 11.162, 9.95], [3.763, 6.578, 2.833], [2.066, 12.054, 7.475], [0.578, 7.765, 6.388], [0.874, 9.047, 12.712], [10.685, 7.142, 11.657], [5.128, 1.249, 2.308], [11.715, 6.227, 1.313], [12.629, 2.158, 12.612], [9.75, 10.232, 12.961]], "S": [[13.096, 1.084, 0.709], [1.468, 5.418, 12.349], [6.583, 8.564, 5.12], [12.726, 13.393, 3.297], [8.595, 7.403, 7.506], [9.912, 5.524, 2.499], [11.659, 9.692, 0.249], [13.085, 5.021, 2.793], [7.922, 1.848, 9.727], [9.831, 13.332, 5.392], [13.762, 5.849, 9.303], [2.712, 3.554, 3.353], [2.076, 6.645, 1.309], [9.814, 4.125, 7.274], [3.617, 8.658, 3.388], [4.037, 12.137, 6.34], [1.924, 11.82, 3.495], [11.718, 4.756, 13.474], [12.247, 1.281, 6.416], [5.319, 1.947, 7.327], [10.384, 2.035, 12.257], [0.039, 9.004, 4.565], [8.562, 8.888, 2.357], [2.606, 8.873, 6.578], [13.424, 0.744, 9.657], [1.522, 3.576, 11.477], [8.267, 4.843, 13.145], [7.075, 2.279, 6.403], [4.947, 7.865, 9.63], [1.909, 6.15, 8.941], [11.556, 6.589, 5.425], [10.562, 12.244, 12.425], [13.337, 0.213, 11.626], [6.662, 0.024, 3.514], [13.249, 7.729, 9.757], [6.204, 9.273, 8.858], [2.87, 9.541, 11.81], [0.814, 4.018, 6.311]], "Se": [[2.738, 13.085, 9.55], [4.992, 13.847, 0.261], [7.009, 12.472, 8.534], [4.013, 5.239, 6.247], [10.535, 13.392, 9.035], [7.122, 10.697, 5.15], [9.503, 5.543, 10.305], [1.257, 1.926, 3.531], [4.128, 3.941, 13.89], [5.111, 3.752, 10.387], [13.703, 10.724, 11.36], [5.553, 10.499, 13.657], [1.659, 1.236, 9.263], [7.538, 5.261, 4.8], [2.054, 0.854, 5.453], [5.994, 6.741, 1.684], [9.025, 6.844, 13.551], [12.938, 8.941, 7.84], [7.016, 10.76, 11.861], [5.669, 7.234, 11.608], [6.877, 2.775, 1.644], [10.701, 10.0, 5.086], [10.028, 9.245, 10.733], [2.691, 13.419, 0.197], [2.468, 9.91, 8.487], [9.596, 0.161, 1.553], [0.834, 10.134, 1.042]]}}, "run_times": ["melt and quench on a learned NEP in LAMMPS, and an anneal on PET-MAD-S 1.6, 6 runs (97 to 103 atoms): 1,103 to 1,350 s each on 4 vCPUs (AMD EPYC).", "r²SCAN+rVV10 relaxation in VASP, 6 runs (97 to 103 atoms): 967 to 2,750 s each on 16 vCPUs (AMD EPYC, Intel Xeon).", "r²SCAN response to a field in VASP, 2 runs (97 atoms): 1,512 to 1,513 s each on 16 vCPUs (Intel Xeon).", "r²SCAN+rVV10 force constants in VASP, 2 runs (97 atoms): 430 to 826 s each on 16 vCPUs (AMD EPYC, Intel Xeon).", "r²SCAN+rVV10 elastic constants in VASP, 5 runs (97 to 103 atoms): 663 to 1,364 s each on 16 vCPUs (AMD EPYC, Intel Xeon).", "HSE06 levels in VASP, 4 runs (97 to 103 atoms): 187 to 1,607 s each on 16 vCPUs (AMD EPYC, Intel Xeon).", "r²SCAN optical spectrum in VASP, 4 runs (97 to 103 atoms): 372 to 842 s each on 16 vCPUs (AMD EPYC, Intel Xeon).", "r²SCAN response to a field in VASP, with no result, 2 runs: 74 to 167 s each on 16 vCPUs (AMD EPYC, Intel Xeon).", "r²SCAN+rVV10 elastic constants in VASP, with no result: 416 s on 16 vCPUs (AMD EPYC)."]}